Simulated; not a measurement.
{"formula": "Fe2OsCl8", "space_group": "P-1", "property": "relaxed structure and formation energy", "method": {"name": "r²SCAN+U+rVV10 (U = 2.5 eV on Fe)", "program": "dft", "known_error": "On oxides and halides with a U in our tests, it missed measured formation enthalpies by 0.03 eV per atom and volumes by 2% on average. Its competing phases and elements may have used any of our builds. Put on one zero, their energies agreed within 0.13 meV per atom in nine of ten, but about one magnetic run in fifty ended in another state."}, "notes": ["A learned potential took the relaxation's first steps, and DFT finished it. No distortion of lower symmetry was looked for, except any that an order of spins or orbitals brings, so the crystal may be unstable against one.", "The hull is built from a list of measured and predicted phases of these elements, in the same method. Most of those were relaxed by a learned potential and then loosely by DFT, which in a few left the potential's cell as it was.", "The energies of the metals with a U, and of O₂, F₂ and Cl₂, each have a shift that is fitted to measured formation enthalpies.", "A label such as Cl1 counts that element's sites, in the structure's order.", "The formation energy is relative to Fe's fitted energy, hcp Os and Cl₂'s fitted energy.", "Our list of phases has no other structure of this formula, so none was compared.", "Its gap is called direct or indirect in the zone of the magnetic cell, which is twice as large as the crystal's primitive cell and folds its bands.", "The calculation leaves out spin–orbit coupling, which is strong on Os, and can change or remove the moments, and with them the order and any gap.", "r²SCAN+U+rVV10 can choose the wrong magnetic order, or give one to a crystal that really has none."], "caution": "Some of these results are doubtful; see the notes after them.", "structure": {"cell": {"a": 6.166, "b": 6.698, "c": 6.841, "alpha": 116.53, "beta": 91.05, "gamma": 90.45}, "sites": [["Fe", "2i", 0.4846, 0.7271, 0.725], ["Os", "1a", 0, 0, 0], ["Cl", "2i", 0.1579, 0.1169, 0.3415], ["Cl", "2i", 0.1633, 0.6506, 0.8833], ["Cl", "2i", 0.3165, 0.1176, 0.8881], ["Cl", "2i", 0.3617, 0.6336, 0.3699]], "relaxed_in": "r²SCAN+U+rVV10 (U = 2.5 eV on Fe)", "before_relaxation": {"source": "a calculated one from the Alexandria database", "space_group": "C2/m", "cell": {"a": 14.27, "b": 7.712, "c": 5.906, "beta": 91.12}, "sites": [["Fe", "4i", 0.1475, 0, 0.3917], ["Os", "2a", 0, 0, 0], ["Cl", "4i", 0.1365, 0, 0.7784], ["Cl", "4i", 0.2961, 0, 0.3339], ["Cl", "8j", 0.0683, 0.2255, 0.2284]]}}, "values": {"formation_energy_eV_per_atom": -0.906, "energy_above_hull_meV_per_atom": 25, "band_gap_eV": 0.49, "gap_is_direct": true, "least_direct_gap_eV": 0.49, "density_g_per_cm3": 3.85, "volume_Å3_per_atom": 22.98, "magnetic_order": "antiferromagnetic", "kind_of_order_is_decided_in_this_method": true, "net_moment_μB_per_formula_unit": 0.0, "dimensions_of_bonding": 2, "is_polar": false, "nearest_neighbours_Å": {"Os–Cl": 2.3, "Fe–Cl": 2.33}, "neighbours": {"Fe": "6 Cl at 2.33 to 2.64 Å [FeCl₆ octahedron, uneven bonds, angles 78 to 102°]", "Os": "6 Cl (2 at 2.30, 2 at 2.35 and 2 at 2.36 Å) [OsCl₆ octahedron]", "Cl1": "1 Os at 2.30 Å and 1 Fe at 2.57 Å (Os–Cl–Fe 98°)", "Cl2": "1 Os at 2.35 Å and 1 Fe at 2.43 Å (Os–Cl–Fe 98°)", "Cl3": "1 Os at 2.36 Å and 2 Fe at 2.58 and 2.64 Å", "Cl4": "2 Fe at 2.33 and 2.41 Å (86° apart)"}, "shortest_distances_of_other_pairs_Å": {"Fe–Fe": 3.23, "Fe–Os": 3.61}, "lowest_mixture_of_other_formulas": [{"formula": "FeCl2", "space_group": "C2/m", "share_of_atoms": 0.545, "formation_energy_eV_per_atom": -1.217, "structure_is_from": "the Materials Project"}, {"formula": "OsCl4", "space_group": "Cmmm", "share_of_atoms": 0.455, "formation_energy_eV_per_atom": -0.587, "structure_is_from": "the Materials Project"}], "energy_above_that_mixture_meV_per_atom": 25}, "notes_on_the_results": {"notes": ["The crystal's relaxation began in space group C2/m with 11 atoms in the primitive cell, and didn't keep that symmetry.", "Through its 6 Cl, Fe shares edges with 2 Fe and 2 Os. Through its 6 Cl, Os shares edges with 4 Fe.", "The strongest bonds, judged by their lengths, form layers, and the shortest contact between those is Cl–Cl at 3.54 Å.", "Occupations of the d shells' natural orbitals, out of 1 for each spin, with U = 2.5 eV on Fe: Fe, majority 1.00 × 4, 0.99 and minority 0.99, 0.14, 0.10, 0.04, 0.03.", "The electrons with a U may settle in several states, and this is the lowest that a search found in this cell.", "Its bands and formation energy have no values with spin–orbit coupling, since the run with it ended with other moments than the run without, which may or may not be the coupling's doing. In r²SCAN+U+rVV10 their gaps are 0.38 eV with it and 0.49 eV without it, on their own k-mesh.", "The crystal has moments on Os, which has no U, and in our tests on such compounds the gap in r²SCAN+U+rVV10 was typically a third of HSE06's."]}, "run_times": {"relaxation_and_ground_state": ["The learned potential PET-OMat, first guess at the structure, which DFT may not use (11 atoms): 7 s on 4 vCPUs (Intel Xeon).", "r²SCAN+U+rVV10 single point, 4 runs (11 atoms): from 14 s (80 k-points, light settings) to 24 s (30 k-points, spin-polarised) on 4 vCPUs (Intel Xeon), summing to 71 s.", "r²SCAN+U+rVV10 single point, 78 runs: from 7 s (11 atoms, 128 k-points, spin-polarised, light settings) to 78 s (22 atoms, 72 k-points, spin-polarised, light settings) on 16 vCPUs, summing to 32 min.", "r²SCAN+U+rVV10 search for the lowest filling of the orbitals, 3 runs (11 atoms, spin-polarised, light settings): from 6.5 min (12 k-points) to 7.4 min (9 k-points) on 4 vCPUs (Intel Xeon), summing to 21 min.", "r²SCAN+U+rVV10 search for the lowest filling of the orbitals, 2 runs (22 atoms, 9 k-points, spin-polarised, light settings): 42 s to 8.0 min each on 16 vCPUs (Intel Xeon).", "r²SCAN+U+rVV10 relaxation, 25 runs (spin-polarised): from 16 s (11 atoms, 80 k-points, 2 steps) to 11 min (22 atoms, 36 k-points, 30 steps) on 16 vCPUs, summing to 47 min.", "r²SCAN+U+rVV10 single point, 2 runs (22 atoms, spin-polarised, light settings): 62 s (48 k-points) and 1.8 min (45 k-points) on 16 vCPUs (Intel Xeon).", "r²SCAN+U+rVV10 relaxation, 11 runs (spin-polarised): from 17 s (11 atoms, 150 k-points, 2 steps) to 5.0 min (22 atoms, 40 k-points, 10 steps) on 16 vCPUs (Intel Xeon), summing to 20 min.", "r²SCAN+U+rVV10 single point, 2 runs (11 atoms): 16 s (80 k-points, light settings) and 84 s (48 k-points, spin-polarised) on 4 vCPUs (Intel Xeon).", "r²SCAN+U+rVV10 single point, 41 runs (spin-polarised): from 9 s (22 atoms, 12 k-points, light settings) to 4.7 min (11 atoms, 192 k-points) on 16 vCPUs (Intel Xeon), summing to 29 min.", "r²SCAN+U+rVV10 single point with band energies, 3 runs (22 atoms, spin-polarised): from 63 s (24 k-points, bands at 16 k-points) to 1.7 min (90 k-points, bands at 156 k-points) on 16 vCPUs (Intel Xeon), summing to 4.2 min.", "r²SCAN+U+rVV10+SOC single point with band energies, 2 runs (22 atoms, 24 k-points): 26 min (bands at 16 k-points) and 57 min (with a search for the band edges over many further k-points) on 16 vCPUs (Intel Xeon).", "Together these used 62 vCPU-hours."]}}